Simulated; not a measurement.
{"formula": "ZnBeSe2", "space_group": "Pmn2_1", "property": "Seebeck coefficient against doping and temperature", "of": {"carriers": "electrons"}, "method": {"name": "Boltzmann equation at a constant relaxation time, on HSE06's bands with spin–orbit coupling, as our own script fitted them to its levels and r²SCAN's", "program": "The DFT code and BoltzTraP2 26.3.1", "known_error": "In our only tests with gaps over 1 eV in r²SCAN, on three oxides and TiCoSb, whose gaps reach 2.2 eV, it fell short of all 14 measured coefficients, typically by a third."}, "notes": ["BoltzTraP2 interpolated the bands from 265 k-points that symmetry leaves distinct, and misses further points near the edges by about 1 meV.", "Each mass is that of one parabolic band with as many electrons and the same conductivity or Seebeck coefficient.", "The values without an axis are for grains of all orientations side by side.", "While one sign of carrier conducts, the coefficient depends on how the relaxation time changes with energy, and not on its length. The second set of values has scattering in proportion to the density of states, which in doped crystals missed measurements by more, nearly always falling short, and sometimes had the wrong sign.", "Doping only moves the Fermi level in the static crystal's bands, which is crude at 10²¹ per cm³. Phonon drag and polarons are left out, and whether the crystal can be so doped or so heated isn't calculated.", "The remaining notes are on the crystal's structure and ground state.", "The gap in r²SCAN is typically 20 to 30% too narrow, by our tests."], "caution": "Some of these results are doubtful; see the notes after them.", "structure": {"cell": {"a": 3.807, "b": 6.664, "c": 6.265}, "sites": [["Zn", "2a", 0, 0.0917, 0], ["Be", "2a", 0, 0.4218, 0.4977], ["Se", "2a", 0, 0.105, 0.3867], ["Se", "2a", 0, 0.435, 0.8619]], "relaxed_in": "r²SCAN", "starting_structure": "a calculated one from the Alexandria database"}, "values": {"net_doping_per_cm3": [1e+18, 1e+19, 1e+20, 1e+21], "seebeck_coefficient_microvolt_per_K": {"300 K": [-292, -128, -118, -62], "600 K": [-483, -308, -212, -109], "900 K": [-641, -449, -286, -145]}, "seebeck_coefficient_with_scattering_by_density_of_states_microvolt_per_K": {"300 K": [-237, -75, 63, -41], "600 K": [-345, -159, -9, -38], "900 K": [-443, -248, -77, -37]}, "seebeck_coefficient_by_axis_microvolt_per_K": {"a": {"300 K": [-293, -128, -111, -69], "600 K": [-481, -306, -213, -118], "900 K": [-646, -455, -294, -156]}, "b": {"300 K": [-295, -133, -142, -63], "600 K": [-512, -338, -236, -111], "900 K": [-666, -473, -303, -146]}, "c": {"300 K": [-289, -122, -88, -42], "600 K": [-445, -266, -161, -80], "900 K": [-580, -388, -230, -113]}}, "conductivity_over_relaxation_time_1e18_per_ohm_m_s": {"300 K": [0.13, 1.2, 7.8, 53], "600 K": [0.096, 0.9, 6.9, 52], "900 K": [0.069, 0.68, 6.1, 51]}, "conductivity_over_relaxation_time_by_axis_1e18_per_ohm_m_s": {"a": {"300 K": [0.14, 1.3, 7.6, 54], "600 K": [0.098, 0.92, 6.9, 55], "900 K": [0.071, 0.7, 6.3, 55]}, "b": {"300 K": [0.14, 1.3, 9.7, 82], "600 K": [0.11, 1.1, 9.2, 80], "900 K": [0.091, 0.9, 8.6, 77]}, "c": {"300 K": [0.12, 1.1, 6.0, 23], "600 K": [0.079, 0.72, 4.5, 22], "900 K": [0.044, 0.43, 3.4, 20]}}, "fermi_level_above_the_conduction_band_bottom_eV": {"300 K": [-0.02, 0.07, 0.21, 0.36], "600 K": [-0.12, 0.0, 0.15, 0.35], "900 K": [-0.29, -0.11, 0.08, 0.32]}, "conductivity_mass_in_electron_masses": {"300 K": [0.21, 0.23, 0.36, 0.53], "600 K": [0.29, 0.31, 0.41, 0.54], "900 K": [0.41, 0.42, 0.46, 0.55]}, "seebeck_mass_in_electron_masses": {"300 K": [0.21, 0.23, 0.95, 2.1], "600 K": [0.46, 0.54, 1.1, 2.0], "900 K": [1.0, 1.1, 1.4, 1.9]}, "highest_power_factor_over_relaxation_time_1e10_W_per_m_K2_s": {"300 K": 23, "600 K": 63, "900 K": 110}, "doping_at_that_power_factor_per_cm3": {"300 K": 5e+20, "600 K": 8e+20, "900 K": 1e+21}, "seebeck_coefficient_at_that_power_factor_microvolt_per_K": {"300 K": -87, "600 K": -122, "900 K": -145}, "with_a_coefficient_of_at_least_100_microvolt_per_K": {"highest_power_factor_over_relaxation_time_1e10_W_per_m_K2_s": {"300 K": 22}, "doping_at_that_power_factor_per_cm3": {"300 K": 4e+20}, "seebeck_coefficient_at_that_power_factor_microvolt_per_K": {"300 K": -101}}, "gap_of_these_bands_eV": 3.35}, "ground_state": {"method": "r²SCAN", "program": "dft", "energy_above_hull_meV_per_atom": 33, "magnetic_order": "none"}, "notes_on_the_results": {"notes": ["The bands are r²SCAN's, corrected by a fit to HSE06's own levels at 42 k-points. Near the edges the fit misses a point that is left out of it by about 2 meV, on average.", "The bands have a gap of 3.35 eV, against a gap of 2.88 eV in r²SCAN with spin–orbit coupling.", "Within 0.3 eV of their bottom, the conduction bands have minima at Γ (one valley), at a point near k = (0.49, 0.47, 0.35) (2 valleys, 0.20 eV higher), at a point near k = (0.5, 0.5, 0.37) (2 valleys, 0.22 eV higher), at a point near k = (0.47, 0.5, 0.02) (2 valleys, 0.23 eV higher) and further off at other points. Here k is in the reciprocal axes of the conventional cell. Valleys with a barrier of under 15 meV between them count as one.", "The highest power factor is sought among the dopings of 10¹⁷ to 10²¹ per cm³ that give the coefficient the carriers' own sign, and leave the Fermi level within 0.5 eV of the gap. At 900 K it is still rising at one of those limits. At 300 K its coefficient is under 100 μV/K in size, so the carriers' own conduction of heat would leave a poor thermoelectric."]}, "run_times": {"this_property": ["r²SCAN+SOC single point with band energies, 4 runs (8 atoms, 60 k-points): from 23 s (bands at 52 k-points) to 36 s (bands at 143 k-points) on 16 vCPUs (Intel Xeon), summing to 1.9 min.", "r²SCAN+SOC single point with band energies, 2 runs (8 atoms, 60 k-points): 17 s (bands at 9 k-points) and 20 s (bands at 12 k-points) on 4 vCPUs (Intel Xeon).", "Gaussian-process model of a hybrid's correction to the bands, 3 runs: 1 to 2 s each on 4 vCPUs (AMD EPYC), summing to 5 s.", "HSE06+SOC single point with band energies, 2 runs (8 atoms, 45 k-points, light settings): 1.7 min (bands at 12 k-points) and 3.1 min (bands at 18 k-points) on 16 vCPUs (Intel Xeon).", "BoltzTraP2, band interpolation and Boltzmann transport (8 atoms, 16 bands, 265 irreducible k-points): 15 s on 4 vCPUs (AMD EPYC).", "BoltzTraP2, band interpolation and search for valleys (8 atoms, 16 bands, 265 irreducible k-points): 13 s on 4 vCPUs (AMD EPYC).", "Together these used 1.9 vCPU-hours."]}}